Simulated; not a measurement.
{"formula": "Cu2CoGeSe4", "space_group": "Pmn2_1", "property": "band gap", "method": {"name": "HSE06, without phonons or spin–orbit coupling", "program": "dft", "known_error": "In our tests on 44 magnetic insulators of 3d metals, HSE06 missed the measured gap, mostly an edge of absorption, by 0.7 eV on average, and was usually too wide."}, "notes": ["Whether the gap is direct is judged in the zone of the magnetic cell, which is twice as large as the crystal's primitive cell and folds its bands.", "HSE06 can open a false gap in a magnetic chalcogenide, pnictide or intermetallic compound of V, Cr, Fe, Co or Ni that is really a metal, or make a real gap far too wide: in one of our tests three times the measured one.", "The remaining notes are on the crystal's structure and ground state.", "r²SCAN can choose the wrong magnetic order, or give one to a crystal that really has none."], "structure": {"cell": {"a": 7.801, "b": 6.772, "c": 6.475}, "sites": [["Cu", "4b", 0.2513, 0.173, 0], ["Co", "2a", 0, 0.6598, 0.011], ["Ge", "2a", 0, 0.3339, 0.5075], ["Se", "2a", 0, 0.3284, 0.1345], ["Se", "2a", 0, 0.6646, 0.6366], ["Se", "4b", 0.2495, 0.8396, 0.1311]], "relaxed_in": "r²SCAN", "starting_structure": "a calculated one from the Materials Project"}, "values": {"band_gap_eV": 1.34, "gap_type": "indirect", "least_direct_gap_eV": 1.39}, "ground_state": {"method": "r²SCAN", "program": "dft", "energy_above_hull_meV_per_atom": 20, "band_gap_eV": 0.58, "magnetic_order": "antiferromagnetic"}, "notes_on_the_results": {"notes": ["The remaining notes are on the crystal's structure and ground state.", "Another structure of this formula, one from the Materials Project in space group I-4, lies 17 meV per atom below the crystal."]}, "run_times": {"this_property": ["HSE06 single point with band energies (32 atoms, 12 k-points, bands at 8 k-points, spin-polarised): 5.0 min on 32 vCPUs (Intel Xeon)."]}}